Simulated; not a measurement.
{"series": "Capture at the (+2/+1) level of F_O in α-Al₂O₃, alone and with a neighbouring defect", "what_changes": "the neighbour", "about": "These values are gathered from the members' own records, and the series may have further members that aren't given here. A pair of members is compared in the methods that have both. The methods disagree on it if two put it in opposite orders, each by more than any stated margin, and it's otherwise too close to tell if one is within that margin. Signs are counted likewise. A percentage is null where the mean size is within the margin. Agreement between methods doesn't show that they're right.", "quantities": [{"quantity": "the level above the valence band, in eV", "methods_and_checks": ["DFT, in supercells of 120 to 224 sites, with the screened hybrid HSE06, r²SCAN with 1/ε∞ of exact exchange (DD-r²SCAN), the middle-range hybrid HISS and plain r²SCAN. Each has its own band edges and its own curves, along the line between the two charges' minima. A small v is a vacancy. HSE06's levels passed their lab check, missing 55 measured ones, mostly in Si, Ge and GaN, by 0.13 eV on average (10% of the gap), while HISS's and r²SCAN's failed it. HSE06's differences within a host missed by 0.14 eV, nearly their own mean size, its only three in oxides were about 0.4 eV too shallow, and no gate oxide or silicon nitride was checked."], "members": [{"member": "F_O–v_Al", "note": "Its own record has further notes.", "HSE06": 0.73, "DD-r²SCAN": 1.77, "HISS": 1.22, "r²SCAN": 0.1}, {"member": "F_O–v_O", "note": "Its own record has further notes."}, {"member": "C_Al–F_O", "note": "Its own record has further notes. In C_Al–F_O(+1), C has left its site.", "HSE06": 4.39, "DD-r²SCAN": 5.37, "HISS": 5.01, "r²SCAN": 3.46}, {"member": "C_O–F_O", "note": "Its own record has further notes.", "HSE06": 2.59, "DD-r²SCAN": 3.48, "HISS": 3.13, "r²SCAN": 1.65}, {"member": "F_O–N_O", "note": "Its own record has further notes. It's outside the gap in r²SCAN.", "HSE06": 0.93, "DD-r²SCAN": 1.69, "HISS": 1.39, "r²SCAN": -0.04}, {"member": "F_O–O_i", "DD-r²SCAN": 1.94, "HISS": 1.38, "r²SCAN": 0.25}, {"member": "Ca_Al–F_O", "note": "Its own record has further notes. It's outside the gap in r²SCAN.", "HSE06": 0.3, "DD-r²SCAN": 1.29, "HISS": 0.71}, {"member": "F_O–Zr_Al", "note": "Its own record has further notes.", "HSE06": 5.51, "DD-r²SCAN": 6.47, "HISS": 6.06, "r²SCAN": 4.78}, {"member": "F_O–La_Al", "note": "Its own record has further notes. It's outside the gap in r²SCAN. The search for starts, in HSE06 or r²SCAN, met a state well under its own lowest F_O–La_Al(+2), at this charge or another, in which the host had rearranged further or another defect had formed. That state wasn't taken as a start.", "HSE06": 0.51, "DD-r²SCAN": 1.49, "HISS": 0.95, "r²SCAN": -0.08}]}, {"quantity": "the mean of the two charges' relaxation energies, in eV", "methods_and_checks": ["DFT, in supercells of 120 to 224 sites, with the screened hybrid HSE06, r²SCAN with 1/ε∞ of exact exchange (DD-r²SCAN), the middle-range hybrid HISS and plain r²SCAN. Each has its own band edges and its own curves, along the line between the two charges' minima. A small v is a vacancy. These missed their lab check: 20 in HSE06, mostly in GaN, were too large by 0.17 eV on average (53% of their mean), as an offset and not a factor, though changes within a host were good to 28%."], "members": [{"member": "F_O–v_Al", "note": "Its own record has further notes. r²SCAN's rests on an extended curve.", "HSE06": 1.32, "DD-r²SCAN": 1.63, "r²SCAN": 0.86}, {"member": "F_O–v_O", "note": "Its own record has further notes."}, {"member": "C_Al–F_O", "note": "Its own record has further notes. In C_Al–F_O(+1), C has left its site.", "HSE06": 2.07, "DD-r²SCAN": 2.22, "HISS": 2.18}, {"member": "C_O–F_O", "note": "Its own record has further notes.", "HSE06": 3.49, "DD-r²SCAN": 3.72, "HISS": 3.83, "r²SCAN": 3.22}, {"member": "F_O–N_O", "note": "Its own record has further notes. r²SCAN's rests on an extended curve.", "HSE06": 3.48, "DD-r²SCAN": 3.83, "HISS": 4.0}, {"member": "F_O–O_i", "note": "HSE06's and r²SCAN's rest on an extended curve.", "HSE06": 1.77, "DD-r²SCAN": 1.99, "HISS": 1.96, "r²SCAN": 1.58}, {"member": "Ca_Al–F_O", "note": "Its own record has further notes. HSE06's, HISS's and r²SCAN's rest on an extended curve.", "HSE06": 1.35, "DD-r²SCAN": 1.68, "HISS": 1.72, "r²SCAN": 0.67}, {"member": "F_O–Zr_Al", "note": "Its own record has further notes.", "HSE06": 1.26, "DD-r²SCAN": 1.33, "HISS": 1.33, "r²SCAN": 1.23}, {"member": "F_O–La_Al", "note": "Its own record has further notes. r²SCAN's rests on an extended curve.", "HSE06": 1.39, "DD-r²SCAN": 1.72, "HISS": 1.7, "r²SCAN": 0.9}]}, {"quantity": "the classical barrier to capturing an electron, in eV, where the level is in the gap and the curves give one under 2.5", "methods_and_checks": ["DFT, in supercells of 120 to 224 sites, with the screened hybrid HSE06, r²SCAN with 1/ε∞ of exact exchange (DD-r²SCAN), the middle-range hybrid HISS and plain r²SCAN. Each has its own band edges and its own curves, along the line between the two charges' minima. A small v is a vacancy. These missed their lab check: half of 16 in HSE06 were 0.12 to 2.3 eV where the measured activation energy is under 0.09, so a high one doesn't show that the real capture is slow."], "members": [{"member": "F_O–v_Al", "note": "Its own record has further notes. HSE06's is over 2.5."}, {"member": "F_O–v_O", "note": "Its own record has further notes."}, {"member": "C_Al–F_O", "note": "Its own record has further notes. In C_Al–F_O(+1), C has left its site."}, {"member": "C_O–F_O", "note": "Its own record has further notes. HSE06's and r²SCAN's rest on an extended curve.", "HSE06": 0.01, "r²SCAN": 0.06}, {"member": "F_O–N_O", "note": "Its own record has further notes. HSE06's and HISS's rest on an extended curve."}, {"member": "F_O–O_i", "note": "HSE06's is over 2.5."}, {"member": "Ca_Al–F_O", "note": "Its own record has further notes. HSE06's is over 2.5."}, {"member": "F_O–Zr_Al", "note": "Its own record has further notes. HSE06's, DD-r²SCAN's, HISS's and r²SCAN's rest on an extended curve."}, {"member": "F_O–La_Al", "note": "Its own record has further notes. HSE06's is over 2.5."}]}, {"quantity": "the classical barrier to capturing a hole, in eV, where the level is in the gap and the curves give one under 2.5", "methods_and_checks": ["DFT, in supercells of 120 to 224 sites, with the screened hybrid HSE06, r²SCAN with 1/ε∞ of exact exchange (DD-r²SCAN), the middle-range hybrid HISS and plain r²SCAN. Each has its own band edges and its own curves, along the line between the two charges' minima. A small v is a vacancy. These missed their lab check: half of 16 in HSE06 were 0.12 to 2.3 eV where the measured activation energy is under 0.09, so a high one doesn't show that the real capture is slow."], "members": [{"member": "F_O–v_Al", "note": "Its own record has further notes. DD-r²SCAN's rests on an extended curve.", "HSE06": 0.06, "DD-r²SCAN": 0.01, "HISS": 0.02}, {"member": "F_O–v_O", "note": "Its own record has further notes."}, {"member": "C_Al–F_O", "note": "Its own record has further notes. In C_Al–F_O(+1), C has left its site."}, {"member": "C_O–F_O", "note": "Its own record has further notes.", "r²SCAN": 0.0}, {"member": "F_O–N_O", "note": "Its own record has further notes.", "DD-r²SCAN": 0.09}, {"member": "F_O–O_i", "note": "DD-r²SCAN's, HISS's and r²SCAN's rest on an extended curve.", "DD-r²SCAN": 0.0, "HISS": 0.07}, {"member": "Ca_Al–F_O", "note": "Its own record has further notes. DD-r²SCAN's rests on an extended curve.", "DD-r²SCAN": 0.02}, {"member": "F_O–Zr_Al", "note": "Its own record has further notes. HSE06's is over 2.5."}, {"member": "F_O–La_Al", "note": "Its own record has further notes. HSE06's, DD-r²SCAN's and HISS's rest on an extended curve.", "DD-r²SCAN": 0.0, "HISS": 0.07}]}]}